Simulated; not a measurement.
{"film": "amorphous In–Ga oxide (In:Ga = 3:1)", "defect": "an oxygen vacancy", "method": "Plane-wave PAW DFT in VASP 6.6.1, with the potentials In_d, Ga_d_GW, Zn, O and H, at 450 eV, in a periodic amorphous cell of about 72 metal atoms, made self-consistent at the one k-point (¼, ¼, ¼). Each run begins with a rough one in PBEsol, which in a charged cell gives a BRMIX warning, as it starts from neutral atoms. Every run is a single point at a structure that r²SCAN relaxed in our DFT code, in a cell that a learned potential had quenched. A defect's structure is a minimum from a search about one site. It needn't be the lowest there, nor its charge the stable one. The cell has one defect for about 100 O, and a uniform background cancels any charge. Its O are matched to the perfect film's by the least movement, which also names any vacant site, and a distance from the defect is from the nearest of that site and its H. r²SCAN and LAK are meta-GGAs, and HSE06 is a screened hybrid. A shift is a core electron's binding energy, as XPS sees it, less its element's mean in the perfect cell. An initial-state shift has no hole, and is that of the depth of r²SCAN's 1s level, for the metals too. A shift with the hole comes from the cost in total energy of taking an electron from one atom's O 1s, In 3d, Ga 2p or Zn 2p shell and out of the cell, while the valence electrons relax, without spin, and the atoms and the other core electrons are held. That cost less the 1s level's depth is set against its mean over eight O, or two atoms of that metal, drawn at random from the perfect cell, and the difference is added to the initial-state shift. A defect's cell is aligned with the perfect one on the levels of the half of the atoms that lie furthest from the defect. The atoms described are any hydroxyl's O, the nearest metal to any H on metal and, where electrons are trapped, the nearby metal or pair of metals whose spheres gain most s electrons in r²SCAN. Beside an H, those must also match the metals that hold the electrons in our DFT code. If that leaves no O or no metal, the most changed one is added, which is that within 4 Å whose 1s level the defect moves most, up or down. In, Ga and Zn count as bonded to O within 2.65, 2.35 and 2.5 Å, and to H within 2.45, 2.2 and 2.25, and H to O within 1.3.", "film's_making": "The film is modelled by 8 cubic, periodic and stoichiometric cells of 180 atoms, with no surface and no hydrogen of their own. A learned potential cooled each from a melt, at 10 K/ps from 1,900 to 700 K, at no pressure. r²SCAN relaxed the cells to zero pressure, though a cube keeps a shear stress of about 1 GPa, and aged them: it put a vacancy (neutral, and +2) or a proton at each O, or a hydride beside each metal atom, relaxed, undid that and relaxed again, and kept any form that was over 0.04 eV lower with no O–O or metal–metal bond. A wider search can still find lower ones. A sputtered or ALD film isn't made so, and its structure may differ.", "known_errors": "An initial-state shift can have the wrong sign beside a defect: in our first 450 or so defects, r²SCAN's hole added 0.4 to 1.0 eV at a hydroxyl, and took 0.3 to 1.0 eV from a metal with trapped electrons, 0.2 ± 0.1 from a hydride's metal and 0.1 ± 0.2 from an O beside a vacancy. Beside a charged defect that was alone, with no free carriers, the shifts would be roughly 0.2 eV higher for each positive charge and lower for each negative one, which can be 100% of them, and that isn't added. The few drawn atoms leave the zero of the shifts with a hole unsure by about 0.04 eV, or 8% of a shift of 0.5 eV. In five defects' cells, a cutoff of 600 eV or four k-points moved r²SCAN's shifts by at most 0.01 eV, or 2% of their mean size. Between gases, such shifts were within about 5% of those of PySCF with all electrons, though each metal had only two or three gases. No larger cell was tried, and no second code has repeated a film.", "lab_check": "Against hydroxyls' measured O 1s shifts in eight crystalline hydroxides and oxyhydroxides, r²SCAN's were 14% (0.16 eV) off on average, mostly too small, which passes our bar of 25%. LAK's and HSE06's were 12% off. In amorphous InGaZnO₄, ZnGa₂O₄ and ZnAl₂O₄, seven separations of O 1s from a metal's line, less the same in that metal's own oxide, were 92% (0.23 eV) off in r²SCAN, which misses that bar, though the sources themselves scatter by 0.1 to 0.3 eV. The shifts of metal–metal bonds in GaSe and InSe had the right sign and were 33% too small, but are too few for a test. No shift at a vacancy or a hydride was checked.", "series": "XPS shifts: oxygen vacancies in amorphous In–Ga oxide (In:Ga = 3:1)", "cell": {"name": "cell 2, site 144", "atoms_with_no_defect": "In54 Ga18 O108", "side_Å": 13.36, "film's_density_g/cm³": 6.51}, "charge": "+2", "metals_about_the_vacant_site_in_the_perfect_film": "In3Ga", "atoms_within_4_Å_of_the_defect_or_described_below,_by_their_numbers_in_this_cell,_xyz_in_Å": "the vacant site: 0.00 0.00 0.00; In 8: 1.88 -1.32 0.64; O 139: 0.11 -2.27 0.77; In 33: -1.40 -1.88 -0.56; O 89: 2.40 0.62 0.02; In 13: -0.85 2.37 0.87; O 112: -1.41 2.00 -1.11; O 159: 1.22 0.76 -2.64; Ga 66: 2.04 1.78 -1.38; O 146: 0.99 3.00 -0.47; O 98: -2.93 -0.57 -1.20; O 78: -2.39 -1.51 1.57; O 93: 0.32 2.09 2.50; O 104: -0.66 -2.02 -2.57; O 109: 0.72 -0.92 3.20; O 133: 2.55 -1.85 -1.32; Ga 62: -2.63 1.03 -2.06; In 3: 1.29 -1.24 -3.08; O 111: -2.82 1.90 1.46; In 10: -0.91 -2.20 2.98; Ga 65: 0.10 0.75 3.75", "about_this_form": ["The film doesn't go back once this defect is undone, so its changes include a lasting rearrangement."], "atoms": [{"line": "O 1s of atom 109", "is": "the most changed O within 4 Å", "neighbours_(and_how_many_O_each_metal_has)": "Ga at 1.86 Å (4 O), In at 2.09 Å (6 O), In at 2.15 Å (6 O)", "from_the_defect_Å": 3.41, "in_the_perfect_film": "Ga at 1.90 Å (4 O), In at 2.13 Å (6 O), In at 2.13 Å (5 O), In at 2.49 Å (6 O)", "moved_from_there_Å": 0.14, "initial-state_shift_in_r²SCAN_eV": -0.09, "of_which_the_change_from_the_perfect_film_eV": -0.72, "shift_with_the_hole_eV": {"r²SCAN": -0.05, "LAK": -0.08, "HSE06": -0.07}}, {"line": "Ga 2p of atom 65", "is": "the most changed metal within 4 Å", "neighbours": "O at 1.81, 1.85, 1.86 and 1.86 Å; nearest metal Ga at 3.15 Å", "from_the_defect_Å": 3.82, "in_the_perfect_film": "O at 1.81, 1.84, 1.85 and 1.90 Å; nearest metal Ga at 3.19 Å", "moved_from_there_Å": 0.07, "initial-state_shift_in_r²SCAN_eV": -0.61, "of_which_the_change_from_the_perfect_film_eV": -0.4, "shift_with_the_hole_eV": {"r²SCAN": -0.62, "LAK": -0.64, "HSE06": -0.64}}], "other_atoms_within_4_Å": {"columns": "the atom (and its neighbours), its distance from the defect in Å, its initial-state shift in r²SCAN, and the change in that from the perfect film, in eV", "rows": ["In 8 (4 O, was 6 O) 2.39 0.45 -0.16", "O 139 (In3, was In4) 2.40 0.02 -0.07", "In 33 (5 O, was 6 O) 2.41 0.14 -0.14", "O 89 (In2Ga, was In3Ga) 2.48 -0.01 -0.30", "In 13 (5 O, was 6 O) 2.66 0.17 0.12", "O 112 (In2Ga) 2.69 -0.15 0.21", "O 159 (In2Ga) 3.01 -0.14 -0.18", "Ga 66 (4 O) 3.03 0.12 0.07", "O 146 (In3Ga) 3.20 0.11 -0.20", "O 98 (In2Ga) 3.21 -0.03 0.14", "O 78 (In4) 3.24 -0.05 -0.24", "O 93 (InGa2) 3.27 -0.03 -0.07", "O 104 (In4, was In3) 3.33 -0.04 0.08", "O 133 (In4) 3.42 0.05 0.25", "Ga 62 (4 O) 3.49 -0.21 0.04", "In 3 (5 O) 3.56 -0.14 -0.04", "O 111 (In3) 3.70 -0.17 -0.24", "In 10 (6 O) 3.81 -0.43 -0.24"]}, "initial-state_shifts_in_r²SCAN_of_the_cell's_107_O": {"mean_change_from_the_perfect_film_of_the_12_within_4_Å_eV": -0.11, "greatest_eV": {"here": 0.88, "at_the_same_sites_in_the_perfect_film": 0.83}, "number_over_+0.8_eV": {"here": 1, "at_the_same_sites_in_the_perfect_film": 1}}, "rough_addition_to_the_shifts_beside_the_defect_if_it_were_alone,_with_no_background_or_free_carriers,_as_a_point_charge_in_the_film's_calculated_static_permittivity_eV": 0.33, "mean_seconds_for_one_hole_on_16_vCPUs,_with_the_last_two_starting_from_r²SCAN's_orbitals": {"the start in PBEsol": 263, "r²SCAN": 358, "LAK": 512, "HSE06": 2656}, "run_times": ["r²SCAN ground state, with core levels and field gradients, in VASP, 2 runs (179 to 180 atoms): 739 to 839 s each on 16 vCPUs (AMD EPYC).", "single points with a core hole in r²SCAN, then LAK, then HSE06, in VASP, 2 runs (179 atoms): 3,696 to 3,888 s each on 16 vCPUs (Intel Xeon).", "LAK ground state, with core levels and field gradients, in VASP (179 atoms): 523 s on 16 vCPUs (AMD EPYC).", "HSE06 ground state, with core levels and field gradients, in VASP (179 atoms): 4,226 s on 16 vCPUs (AMD EPYC)."]}